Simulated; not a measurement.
{"material": "NbB on Si(001)", "family": "metallic compounds on silicon and germanium", "design": {"semiconductor": "Si", "face": "(001)", "contact": "NbB"}, "name": "NbB on Si(001)", "semiconductor": "Si", "semiconductor_face": "(001)", "contact": "NbB", "contact_structure": "relaxed from COD 1511254", "contact_space_group": "Cmcm", "spin": "none, so any magnetic order is left out", "terminating_element": null, "segregated_element": null, "method": "Periodic cells of alternating semiconductor and contact, each with two interfaces and its own orientation of the contact, which takes the strain. The learned potential PET-MAD chose each cell's endings and arrangement. Our DFT code then relaxed all but the semiconductor's middle in r²SCAN (PAW, 480 eV). A barrier joins r²SCAN's Fermi level to the bulk's HSE06 band edges through the electrostatic potential in that middle, with spin–orbit coupling in the valence edge. It and the interface energy are means of the cell's two interfaces. The interface energy is against the bulk semiconductor and the strained contact, whose strain energy is the learned potential's, at the chemical potentials given, which are in the middle of any range that is left free, and against the pure element for any added atoms. That with no reservoir has each cell at the potentials that favour it least, of those that the two crystals allow. A relaxation has settled once its forces are under 0.12 eV/Å and the next step promises under 0.03 eV, or once they are under 0.35 eV/Å and two steps have gained under 0.03 eV.", "check_against_measurements": {"summary": "This method failed its comparison with measurements on such contacts. Against published barriers of 12 compound contacts on Si and Ge, half of them sputtered nitrides and most with one reading, it was 0.30 eV off (root mean square). The difference between two contacts was 0.36 eV off, which is worse than the 0.26 eV of predicting none, and had the right sign in only 7 of 18 pairs that differ by 0.2 eV or more. Three of the nitrides, including the worst miss, had an amorphous layer at the interface, which the calculation lacks, but it fails without them too. SiGe and interface energies are unchecked. So these values are this method's, and aren't known to be a real contact's.", "properties": {}}, "notes": ["every interface is clean and at 0 K; the search lets the outer 3 to 4 Å of each crystal mix, which for a reactive metal can take up most or all of the contact, as that may be only 11 Å thick", "the search is short and can miss the lowest arrangement, and the barriers have no image lowering or band bending", "the k-mesh is shifted to leave out the zone's centre, so states at a band's very edge aren't sampled; a negative barrier means that the Fermi level lies in the band, and its size is rough", "VASP supplied the band edges' small steps from the k-mesh to the true extrema, and the spin–orbit shift"], "caution": "Some of these results are doubtful; see the notes after them.", "electron_barrier_eV": 0.39, "hole_barrier_eV": 0.73, "hse06_band_gap_eV": 1.12, "interface_energy_J_per_m2": 1.77, "interface_energy_with_no_reservoir_J_per_m2": 2.62, "values_are": "means over the cells", "cells_without_a_result": 0, "barrier_standard_error_eV": 0.07, "barrier_standard_error_is": "from the 0.14 eV by which such a contact's cells usually scatter", "chemical_potentials_against_the_elements_eV": {"Si": 0.0, "Nb": -0.85, "B": -0.85}, "cells": [{"contact_face": "(110)", "contact_strains_percent": [3.0, -3.0], "area_angstrom2": 88.8, "formula": "B48Nb60Si100", "electron_barrier_eV": 0.49, "hole_barrier_eV": 0.63, "interface_energy_J_per_m2": 1.75, "k_mesh": [4, 2, 1], "largest_force_eV_per_angstrom": 0.043, "relaxation_settled": true, "thickest_mixed_layer_angstrom": 0.0, "contact_atoms": 108, "contact_atoms_over_3.6_angstrom_from_the_semiconductors": 79, "structure_from_the_learned_potential": {"lattice_angstrom": [[7.693, 0.0, 0.0], [0.0, 11.539, 0.0], [-1.004, 3.976, 36.375]], "species": ["Nb", "Nb", "Nb", "Nb", "Nb", "Nb", "B", "B", "B", "B", "B", "B", "B", "B", "B", "B", "B", "B", "Nb", "Nb", "Nb", "Nb", "Nb", "Nb", "Nb", "Nb", "Nb", "Nb", "Nb", "Nb", "Si", "Si", "Si", "Si", "Si", "Si", "Si", "Si", "Si", "Si", "Si", "Si", "Si", "Si", "Si", "Si", "Si", "Si", "Si", "Si", "Si", "Si", "Si", "Si", "Si", "Si", "Si", "Si", "Si", "Si", "Si", "Si", "Si", "Si", "Si", "Si", "Si", "Si", "Si", "Si", "Si", "Si", "Si", "Si", "Si", "Si", "Si", "Si", "Si", "Si", "Si", "Si", "Si", "Si", "Si", "Si", "Si", "Si", "Si", "Si", "Si", "Si", "Si", "Si", "Si", "Si", "Si", "Si", "Si", "Si", "Si", "Si", "Si", "Si", "Si", "Si", "Si", "Si", "Si", "Si", "Si", "Si", "Si", "Si", "Si", "Si", "Si", "Si", "Si", "Si", "Si", "Si", "Si", "Si", "Si", "Si", "Si", "Si", "Si", "Si", "Nb", "Nb", "Nb", "Nb", "Nb", "Nb", "Nb", "Nb", "Nb", "Nb", "Nb", "Nb", "B", "B", "B", "B", "B", "B", "B", "B", "B", "B", "B", "B", "Nb", "Nb", "Nb", "Nb", "Nb", "Nb", "Nb", "Nb", "Nb", "Nb", "Nb", "Nb", "B", "B", "B", "B", "B", "B", "B", "B", "B", "B", "B", "B", "Nb", "Nb", "Nb", "Nb", "Nb", "Nb", "Nb", "Nb", "Nb", "Nb", "Nb", "Nb", "B", "B", "B", "B", "B", "B", "B", "B", "B", "B", "B", "B", "Nb", "Nb", "Nb", "Nb", "Nb", "Nb"], "cartesian_positions_angstrom": [[3.857, 8.665, -15.711], [1.273, 10.589, -15.71], [6.41, 6.743, -15.698], [1.268, 4.824, -15.7], [3.827, 2.896, -15.702], [6.391, 0.969, -15.696], [2.538, 0.934, -14.824], [7.64, 2.834, -14.821], [2.525, 6.663, -14.792], [5.103, 10.552, -14.792], [5.066, 4.74, -14.78], [7.664, 8.601, -14.768], [0.715, 1.075, -14.461], [3.289, 10.663, -14.458], [5.878, 8.734, -14.412], [5.812, 2.996, -14.414], [3.271, 4.91, -14.408], [0.724, 6.824, -14.404], [4.54, 6.772, -13.615], [7.077, 4.823, -13.601], [1.986, 8.659, -13.557], [1.932, 2.921, -13.558], [7.075, 10.584, -13.528], [4.51, 0.975, -13.527], [1.922, 11.536, -12.748], [7.043, 1.934, -12.698], [4.505, 9.601, -12.694], [1.935, 5.774, -12.646], [4.415, 3.863, -12.572], [7.135, 7.689, -12.564], [5.76, 5.78, -11.542], [0.564, 3.844, -11.447], [3.322, 7.676, -11.441], [1.134, 9.412, -11.241], [2.734, 2.123, -11.242], [3.892, -0.002, -11.091], [7.675, 0.007, -11.07], [6.446, 9.546, -10.9], [5.112, 2.003, -10.9], [0.227, 6.029, -10.44], [3.621, 5.512, -10.413], [3.925, 9.529, -9.949], [7.638, 2.024, -9.949], [5.782, 5.775, -9.011], [1.852, 9.557, -8.923], [2.013, 1.992, -8.919], [1.917, 5.769, -8.764], [5.829, 9.579, -8.673], [5.728, 1.969, -8.678], [1.929, 11.543, -7.604], [5.731, 3.946, -7.501], [5.811, 7.602, -7.497], [1.945, 7.706, -7.477], [1.9, 3.839, -7.471], [5.775, 11.545, -7.418], [3.809, -0.012, -6.134], [3.825, 3.872, -6.118], [3.874, 7.685, -6.125], [0.046, 0.014, -6.134], [-0.028, 3.854, -6.124], [0.023, 7.67, -6.117], [3.846, 1.923, -4.76], [3.846, 5.77, -4.76], [3.846, 9.616, -4.76], [0.0, 1.923, -4.76], [0.0, 5.77, -4.76], [0.0, 9.616, -4.76], [5.77, 9.616, -3.4], [5.77, 1.923, -3.4], [5.77, 5.77, -3.4], [1.923, 9.616, -3.4], [1.923, 1.923, -3.4], [1.923, 5.77, -3.4], [5.77, 11.539, -2.04], [5.77, 3.846, -2.04], [5.77, 7.693, -2.04], [1.923, 11.539, -2.04], [1.923, 3.846, -2.04], [1.923, 7.693, -2.04], [0.0, 7.693, -0.68], [0.0, 0.0, -0.68], [0.0, 3.846, -0.68], [3.846, 7.693, -0.68], [3.846, 0.0, -0.68], [3.846, 3.846, -0.68], [0.0, 9.616, 0.68], [0.0, 1.923, 0.68], [0.0, 5.77, 0.68], [3.846, 9.616, 0.68], [3.846, 1.923, 0.68], [3.846, 5.77, 0.68], [1.923, 5.77, 2.04], [1.923, 9.616, 2.04], [1.923, 1.923, 2.04], [5.77, 5.77, 2.04], [5.77, 9.616, 2.04], [5.77, 1.923, 2.04], [1.923, 7.693, 3.4], [1.923, 11.539, 3.4], [1.923, 3.846, 3.4], [5.77, 7.693, 3.4], [5.77, 11.539, 3.4], [5.77, 3.846, 3.4], [3.846, 3.846, 4.76], [3.846, 7.693, 4.76], [3.846, 0.0, 4.76], [0.0, 3.846, 4.76], [0.0, 7.693, 4.76], [0.0, 0.0, 4.76], [3.634, 5.812, 6.137], [4.094, 9.626, 6.133], [3.73, 1.933, 6.146], [7.876, 5.751, 6.106], [7.734, 9.572, 6.082], [7.568, 1.934, 6.171], [5.765, 5.944, 7.049], [2.065, 9.486, 7.19], [1.784, 1.762, 7.511], [5.6, 2.176, 7.542], [6.02, 9.552, 7.69], [1.842, 5.68, 7.984], [5.248, 4.338, 8.576], [6.743, 7.377, 8.595], [1.802, 11.207, 8.66], [1.981, 3.374, 9.168], [7.089, 10.965, 9.282], [7.499, 4.799, 9.328], [4.484, 6.999, 9.31], [4.847, 0.9, 9.33], [2.371, 8.65, 9.305], [3.49, 4.967, 10.477], [0.886, 6.877, 10.418], [0.94, 1.171, 10.552], [6.017, 8.846, 10.516], [6.021, 3.014, 10.565], [3.458, 10.766, 10.602], [0.876, 9.788, 11.372], [3.456, 2.097, 11.408], [6.004, 5.933, 11.396], [0.875, 3.976, 11.491], [3.445, 7.867, 11.488], [6.037, 0.165, 11.499], [2.119, 5.86, 12.251], [7.256, 7.784, 12.244], [4.694, 3.94, 12.273], [2.117, 0.098, 12.301], [7.262, 2.011, 12.305], [4.698, 9.702, 12.305], [2.897, 4.089, 12.647], [0.314, 6.018, 12.628], [0.339, 0.236, 12.673], [5.459, 7.927, 12.662], [2.865, 9.855, 12.686], [5.431, 2.162, 12.691], [4.132, 5.942, 13.554], [1.557, 7.867, 13.553], [1.576, 2.098, 13.581], [6.688, 4.027, 13.575], [6.707, 9.782, 13.573], [4.123, 0.174, 13.58], [1.533, 4.969, 14.467], [1.527, 10.725, 14.483], [6.662, 6.881, 14.458], [4.09, 3.037, 14.474], [6.664, 1.116, 14.489], [4.097, 8.806, 14.484], [0.215, 2.971, 15.4], [0.216, 8.735, 15.391], [5.34, 4.898, 15.391], [2.78, 1.045, 15.403], [5.346, 10.658, 15.401], [2.778, 6.816, 15.386], [0.973, 1.2, 15.768], [0.968, 6.97, 15.751], [6.098, 3.123, 15.764], [3.536, 10.813, 15.768], [6.1, 8.89, 15.76], [3.532, 5.05, 15.754], [7.35, 10.748, 16.676], [7.347, 4.981, 16.668], [4.787, 1.132, 16.676], [2.218, 8.824, 16.671], [4.783, 6.903, 16.668], [2.222, 3.058, 16.672], [2.179, 5.915, 17.562], [2.183, 0.144, 17.577], [7.307, 7.837, 17.567], [4.744, 3.992, 17.568], [7.31, 2.068, 17.574], [4.746, 9.758, 17.574], [0.867, 3.927, 18.477], [0.866, 9.695, 18.482], [5.99, 5.85, 18.478], [3.438, 2.004, 18.48], [6.0, 0.078, 18.485], [3.426, 7.769, 18.48], [1.627, 2.155, 18.844], [1.618, 7.926, 18.842], [6.747, 4.081, 18.844], [4.194, 0.23, 18.847], [6.751, 9.849, 18.847], [4.182, 6.005, 18.845], [0.308, 0.163, 19.778], [0.303, 5.937, 19.75], [5.441, 2.085, 19.777], [2.867, 9.774, 19.764], [5.424, 7.856, 19.768], [2.875, 4.014, 19.758]]}, "structure_relaxed_in_r2scan": {"lattice_angstrom": [[7.693, 0.0, 0.0], [0.0, 11.539, 0.0], [-0.994, 3.961, 36.422]], "species": ["Nb", "Nb", "Nb", "Nb", "Nb", "Nb", "B", "B", "B", "B", "B", "B", "B", "B", "B", "B", "B", "B", "Nb", "Nb", "Nb", "Nb", "Nb", "Nb", "Nb", "Nb", "Nb", "Nb", "Nb", "Nb", "Si", "Si", "Si", "Si", "Si", "Si", "Si", "Si", "Si", "Si", "Si", "Si", "Si", "Si", "Si", "Si", "Si", "Si", "Si", "Si", "Si", "Si", "Si", "Si", "Si", "Si", "Si", "Si", "Si", "Si", "Si", "Si", "Si", "Si", "Si", "Si", "Si", "Si", "Si", "Si", "Si", "Si", "Si", "Si", "Si", "Si", "Si", "Si", "Si", "Si", "Si", "Si", "Si", "Si", "Si", "Si", "Si", "Si", "Si", "Si", "Si", "Si", "Si", "Si", "Si", "Si", "Si", "Si", "Si", "Si", "Si", "Si", "Si", "Si", "Si", "Si", "Si", "Si", "Si", "Si", "Si", "Si", "Si", "Si", "Si", "Si", "Si", "Si", "Si", "Si", "Si", "Si", "Si", "Si", "Si", "Si", "Si", "Si", "Si", "Si", "Nb", "Nb", "Nb", "Nb", "Nb", "Nb", "Nb", "Nb", "Nb", "Nb", "Nb", "Nb", "B", "B", "B", "B", "B", "B", "B", "B", "B", "B", "B", "B", "Nb", "Nb", "Nb", "Nb", "Nb", "Nb", "Nb", "Nb", "Nb", "Nb", "Nb", "Nb", "B", "B", "B", "B", "B", "B", "B", "B", "B", "B", "B", "B", "Nb", "Nb", "Nb", "Nb", "Nb", "Nb", "Nb", "Nb", "Nb", "Nb", "Nb", "Nb", "B", "B", "B", "B", "B", "B", "B", "B", "B", "B", "B", "B", "Nb", "Nb", "Nb", "Nb", "Nb", "Nb"], "cartesian_positions_angstrom": [[3.856, 8.659, -15.738], [1.277, 10.585, -15.743], [6.41, 6.732, -15.728], [1.274, 4.814, -15.728], [3.835, 2.896, -15.731], [6.398, 0.966, -15.731], [2.525, 0.929, -14.852], [7.634, 2.833, -14.854], [2.518, 6.654, -14.817], [5.092, 10.549, -14.841], [5.063, 4.733, -14.824], [7.654, 8.594, -14.808], [0.724, 1.074, -14.485], [3.288, 10.65, -14.484], [5.879, 8.721, -14.449], [5.824, 2.997, -14.455], [3.272, 4.911, -14.437], [0.729, 6.812, -14.431], [4.544, 6.777, -13.644], [7.079, 4.842, -13.632], [1.978, 8.669, -13.567], [1.933, 2.937, -13.567], [7.076, 10.609, -13.615], [4.525, 0.988, -13.593], [1.923, 11.537, -12.768], [7.039, 1.94, -12.734], [4.539, 9.608, -12.731], [1.943, 5.779, -12.64], [4.46, 3.872, -12.6], [7.118, 7.679, -12.595], [5.766, 5.777, -11.573], [0.57, 3.792, -11.474], [3.332, 7.726, -11.478], [1.117, 9.425, -11.255], [2.741, 2.111, -11.261], [3.9, -0.017, -11.143], [7.653, 0.019, -11.114], [6.43, 9.557, -10.917], [5.134, 1.987, -10.926], [0.205, 5.963, -10.46], [3.641, 5.558, -10.443], [3.914, 9.535, -9.918], [7.649, 2.001, -9.906], [5.762, 5.774, -8.98], [1.81, 9.549, -8.936], [2.062, 1.992, -8.931], [1.916, 5.764, -8.774], [5.841, 9.574, -8.674], [5.711, 1.957, -8.68], [1.932, 11.539, -7.619], [5.719, 3.927, -7.478], [5.817, 7.61, -7.469], [1.939, 7.706, -7.477], [1.903, 3.829, -7.47], [5.776, 11.537, -7.416], [3.808, -0.02, -6.138], [3.816, 3.871, -6.106], [3.869, 7.69, -6.123], [0.051, 0.02, -6.139], [-0.029, 3.848, -6.122], [0.03, 7.669, -6.105], [3.846, 1.923, -4.76], [3.846, 5.77, -4.76], [3.846, 9.616, -4.76], [0.0, 1.923, -4.76], [0.0, 5.77, -4.76], [0.0, 9.616, -4.76], [5.77, 9.616, -3.4], [5.77, 1.923, -3.4], [5.77, 5.77, -3.4], [1.923, 9.616, -3.4], [1.923, 1.923, -3.4], [1.923, 5.77, -3.4], [5.77, 11.539, -2.04], [5.77, 3.846, -2.04], [5.77, 7.693, -2.04], [1.923, 11.539, -2.04], [1.923, 3.846, -2.04], [1.923, 7.693, -2.04], [0.0, 7.693, -0.68], [0.0, 0.0, -0.68], [0.0, 3.846, -0.68], [3.846, 7.693, -0.68], [3.846, 0.0, -0.68], [3.846, 3.846, -0.68], [0.0, 9.616, 0.68], [0.0, 1.923, 0.68], [0.0, 5.77, 0.68], [3.846, 9.616, 0.68], [3.846, 1.923, 0.68], [3.846, 5.77, 0.68], [1.923, 5.77, 2.04], [1.923, 9.616, 2.04], [1.923, 1.923, 2.04], [5.77, 5.77, 2.04], [5.77, 9.616, 2.04], [5.77, 1.923, 2.04], [1.923, 7.693, 3.4], [1.923, 11.539, 3.4], [1.923, 3.846, 3.4], [5.77, 7.693, 3.4], [5.77, 11.539, 3.4], [5.77, 3.846, 3.4], [3.846, 3.846, 4.76], [3.846, 7.693, 4.76], [3.846, 0.0, 4.76], [0.0, 3.846, 4.76], [0.0, 7.693, 4.76], [0.0, 0.0, 4.76], [3.64, 5.815, 6.135], [4.094, 9.627, 6.14], [3.734, 1.942, 6.16], [7.883, 5.753, 6.078], [7.734, 9.573, 6.062], [7.553, 1.933, 6.182], [5.785, 5.925, 7.03], [2.052, 9.514, 7.207], [1.768, 1.817, 7.528], [5.596, 2.195, 7.573], [6.028, 9.586, 7.668], [1.816, 5.719, 7.953], [5.208, 4.37, 8.591], [6.721, 7.406, 8.564], [1.855, 11.263, 8.646], [1.903, 3.48, 9.148], [7.09, 10.944, 9.305], [7.493, 4.779, 9.342], [4.499, 6.972, 9.377], [4.919, 0.808, 9.317], [2.333, 8.676, 9.331], [3.495, 4.946, 10.518], [0.858, 6.856, 10.434], [0.94, 1.158, 10.575], [6.027, 8.827, 10.557], [5.984, 2.988, 10.558], [3.457, 10.764, 10.623], [0.863, 9.765, 11.435], [3.46, 2.063, 11.463], [6.012, 5.908, 11.456], [0.868, 3.947, 11.52], [3.446, 7.858, 11.505], [6.045, 0.152, 11.557], [2.118, 5.853, 12.28], [7.254, 7.778, 12.292], [4.694, 3.922, 12.323], [2.112, 0.084, 12.344], [7.254, 2.011, 12.336], [4.694, 9.696, 12.335], [2.898, 4.074, 12.696], [0.331, 5.999, 12.675], [0.351, 0.223, 12.72], [5.465, 7.911, 12.709], [2.875, 9.847, 12.729], [5.443, 2.147, 12.727], [4.128, 5.935, 13.589], [1.555, 7.863, 13.585], [1.575, 2.087, 13.612], [6.684, 4.02, 13.605], [6.702, 9.774, 13.608], [4.123, 0.168, 13.618], [1.542, 4.959, 14.508], [1.54, 10.717, 14.522], [6.672, 6.872, 14.502], [4.1, 3.028, 14.515], [6.675, 1.106, 14.524], [4.105, 8.792, 14.52], [0.218, 2.969, 15.42], [0.219, 8.729, 15.417], [5.341, 4.889, 15.416], [2.779, 1.037, 15.431], [5.349, 10.652, 15.424], [2.78, 6.81, 15.408], [0.981, 1.175, 15.8], [0.978, 6.95, 15.784], [6.108, 3.103, 15.794], [3.544, 10.791, 15.802], [6.108, 8.869, 15.793], [3.541, 5.025, 15.79], [7.352, 10.735, 16.704], [7.344, 4.972, 16.691], [4.787, 1.122, 16.698], [2.218, 8.81, 16.697], [4.783, 6.889, 16.689], [2.218, 3.046, 16.696], [2.192, 5.901, 17.59], [2.194, 0.128, 17.601], [7.321, 7.822, 17.593], [4.758, 3.977, 17.596], [7.324, 2.054, 17.597], [4.76, 9.743, 17.6], [0.866, 3.923, 18.496], [0.87, 9.687, 18.504], [5.995, 5.843, 18.501], [3.436, 1.996, 18.497], [6.003, 0.071, 18.505], [3.431, 7.763, 18.5], [1.633, 2.13, 18.873], [1.627, 7.902, 18.875], [6.758, 4.065, 18.871], [4.202, 0.208, 18.871], [6.764, 9.824, 18.874], [4.19, 5.983, 18.87], [0.311, 0.145, 19.796], [0.309, 5.925, 19.769], [5.439, 2.065, 19.78], [2.871, 9.757, 19.775], [5.432, 7.837, 19.772], [2.87, 3.993, 19.77]]}}, {"contact_face": "(110)", "contact_strains_percent": [4.1, -3.9], "area_angstrom2": 74.0, "formula": "B40Nb51Si77", "electron_barrier_eV": 0.33, "hole_barrier_eV": 0.79, "interface_energy_J_per_m2": 1.74, "rough_electron_barriers_at_the_semiconductors_upper_and_lower_faces_from_the_field_in_its_middle_eV": [0.52, 0.15], "depth_of_the_deepest_atom_whose_bonding_differs_from_the_bulks_angstrom": 5.5, "k_mesh": [6, 2, 1], "largest_force_eV_per_angstrom": 0.099, "relaxation_settled": true, "thickest_mixed_layer_angstrom": 1.5, "contact_atoms": 91, "contact_atoms_over_3.6_angstrom_from_the_semiconductors": 64, "structure_from_the_learned_potential": {"lattice_angstrom": [[3.846, 3.846, 0.0], [-11.539, 7.693, 0.0], [-3.049, -0.881, 34.569]], "species": ["Nb", "Nb", "Nb", "Nb", "Nb", "B", "B", "B", "B", "B", "B", "B", "B", "B", "B", "Nb", "Nb", "Nb", "Nb", "Nb", "Nb", "Nb", "Nb", "Nb", "Nb", "Si", "Si", "Si", "Si", "Si", "Si", "Si", "Si", "Nb", "Si", "Si", "Si", "Si", "Si", "Si", "Si", "Si", "Si", "Si", "Si", "Si", "Si", "Si", "Si", "Si", "Si", "Si", "Si", "Si", "Si", "Si", "Si", "Si", "Si", "Si", "Si", "Si", "Si", "Si", "Si", "Si", "Si", "Si", "Si", "Si", "Si", "Si", "Si", "Si", "Si", "Si", "Si", "Si", "Si", "Si", "Si", "Si", "Si", "Si", "Si", "Si", "Si", "Si", "Si", "Si", "Si", "Si", "Si", "Si", "Si", "Si", "Si", "Si", "Si", "Si", "Si", "Si", "Si", "Nb", "Nb", "Nb", "Nb", "Nb", "Nb", "Nb", "Nb", "Nb", "Nb", "B", "B", "B", "B", "B", "B", "B", "B", "B", "B", "Nb", "Nb", "Nb", "Nb", "Nb", "Nb", "Nb", "Nb", "Nb", "Nb", "B", "B", "B", "B", "B", "B", "B", "B", "B", "B", "Nb", "Nb", "Nb", "Nb", "Nb", "Nb", "Nb", "Nb", "Nb", "Nb", "B", "B", "B", "B", "B", "B", "B", "B", "B", "B", "Nb", "Nb", "Nb", "Nb", "Nb"], "cartesian_positions_angstrom": [[0.216, 4.7, -13.755], [3.303, 3.928, -13.736], [-2.884, 5.481, -13.732], [-8.999, 7.014, -13.722], [-5.95, 6.24, -13.692], [-3.276, 3.087, -12.86], [-0.156, 2.312, -12.853], [-8.611, 9.225, -12.812], [-2.5, 7.715, -12.807], [-5.541, 8.439, -12.774], [-1.846, 1.734, -12.482], [-1.118, 6.383, -12.469], [-10.289, 8.655, -12.447], [-4.181, 7.141, -12.402], [-7.225, 7.887, -12.381], [-1.493, 3.964, -11.698], [-6.811, 10.113, -11.632], [1.638, 3.173, -11.609], [-4.579, 4.763, -11.572], [-7.646, 5.518, -11.492], [0.393, 5.782, -10.751], [-0.342, 1.281, -10.706], [-2.663, 6.614, -10.669], [-8.8, 8.206, -10.651], [-5.677, 7.42, -10.55], [-3.057, 4.112, -9.639], [-0.048, 3.555, -9.57], [-8.053, 10.552, -9.508], [-6.191, 5.169, -9.444], [-5.54, 9.739, -9.27], [1.494, 1.861, -8.77], [-1.269, 5.606, -8.719], [-1.908, 1.866, -8.689], [-4.033, 5.78, -8.132], [-5.798, 7.716, -7.774], [-1.982, 7.635, -7.55], [-9.569, 7.56, -7.557], [1.911, 3.769, -7.373], [-1.872, 3.792, -7.319], [3.9, 3.806, -6.128], [-3.918, 7.726, -6.19], [-7.636, 7.7, -6.211], [0.036, 3.841, -5.998], [-3.908, 3.87, -6.106], [0.0, 1.923, -4.76], [-7.693, 5.77, -4.76], [-7.693, 9.616, -4.76], [0.0, 5.77, -4.76], [-3.846, 5.77, -4.76], [-5.77, 9.616, -3.4], [-1.923, 5.77, -3.4], [-5.77, 5.77, -3.4], [1.923, 1.923, -3.4], [-1.923, 1.923, -3.4], [-9.616, 7.693, -2.04], [-1.923, 7.693, -2.04], [-5.77, 7.693, -2.04], [1.923, 3.846, -2.04], [-1.923, 3.846, -2.04], [-3.846, 7.693, -0.68], [0.0, 3.846, -0.68], [-3.846, 3.846, -0.68], [-7.693, 7.693, -0.68], [3.846, 3.846, -0.68], [-7.693, 5.77, 0.68], [0.0, 5.77, 0.68], [-3.846, 5.77, 0.68], [-7.693, 9.616, 0.68], [0.0, 1.923, 0.68], [-1.923, 5.77, 2.04], [1.923, 1.923, 2.04], [-1.923, 1.923, 2.04], [-5.77, 5.77, 2.04], [-5.77, 9.616, 2.04], [-1.923, 7.693, 3.4], [1.923, 3.846, 3.4], [-1.923, 3.846, 3.4], [-5.77, 7.693, 3.4], [-9.616, 7.693, 3.4], [0.0, 3.846, 4.76], [-7.693, 7.693, 4.76], [3.846, 3.846, 4.76], [-3.846, 3.846, 4.76], [-3.846, 7.693, 4.76], [0.023, 5.728, 6.172], [-7.719, 9.655, 6.171], [-0.004, 1.922, 6.234], [-3.838, 5.75, 6.026], [-7.717, 5.789, 6.037], [-5.771, 5.752, 7.352], [-1.974, 5.632, 7.44], [-5.738, 9.733, 7.464], [-1.929, 1.792, 7.672], [1.931, 2.053, 7.665], [-2.246, 7.628, 8.66], [-5.408, 7.716, 8.664], [-8.696, 7.8, 8.803], [-2.81, 3.745, 8.807], [1.945, 3.851, 9.319], [-6.872, 10.695, 9.503], [-0.79, 4.728, 9.498], [-7.188, 6.092, 9.59], [-4.331, 5.471, 9.593], [-9.97, 9.183, 10.608], [-1.509, 2.372, 10.615], [-6.906, 8.418, 10.727], [-3.819, 7.702, 10.724], [-4.575, 3.138, 10.736], [-2.635, 4.977, 11.568], [-8.883, 6.532, 11.595], [0.436, 4.2, 11.604], [3.419, 3.461, 11.612], [-5.766, 5.747, 11.728], [0.01, 1.827, 12.402], [-8.49, 8.751, 12.45], [-3.037, 2.582, 12.451], [-5.396, 7.978, 12.491], [-2.295, 7.193, 12.489], [-10.164, 8.181, 12.813], [-1.671, 1.29, 12.811], [-0.889, 5.856, 12.844], [-7.092, 7.403, 12.863], [-3.97, 6.622, 12.873], [-1.278, 3.484, 13.734], [-6.696, 9.635, 13.742], [1.776, 2.704, 13.736], [-4.352, 4.241, 13.752], [-7.464, 5.015, 13.768], [0.61, 5.366, 14.647], [-0.176, 0.755, 14.635], [-2.47, 6.131, 14.66], [-5.564, 6.908, 14.671], [-8.651, 7.673, 14.649], [0.219, 2.97, 15.564], [-8.252, 9.896, 15.57], [-2.853, 3.74, 15.566], [-5.938, 4.509, 15.574], [-5.18, 9.131, 15.578], [1.598, 1.636, 15.93], [-6.87, 8.561, 15.937], [-1.47, 2.406, 15.927], [-4.548, 3.174, 15.934], [-3.785, 7.789, 15.945], [-10.32, 6.941, 16.847], [-7.248, 6.172, 16.852], [1.996, 3.861, 16.837], [-1.08, 4.631, 16.838], [-4.165, 5.402, 16.842], [-3.039, 2.666, 17.737], [0.039, 1.894, 17.74], [-2.278, 7.285, 17.746], [-5.359, 8.054, 17.752], [-8.43, 8.82, 17.75], [0.43, 4.12, 18.645], [-8.032, 11.044, 18.656], [-2.66, 4.896, 18.641], [-5.742, 5.666, 18.656], [-8.81, 6.428, 18.669], [1.818, 2.782, 19.015], [-6.65, 9.708, 19.026], [-1.262, 3.55, 19.006], [-4.353, 4.329, 19.011], [-7.435, 5.102, 19.028], [-10.1, 8.078, 19.95], [-7.043, 7.324, 19.958], [-1.636, 1.16, 19.93], [-0.882, 5.775, 19.912], [-3.972, 6.556, 19.928]]}, "structure_relaxed_in_r2scan": {"lattice_angstrom": [[3.846, 3.846, 0.0], [-11.539, 7.693, 0.0], [-3.003, -0.804, 34.7]], "species": ["Nb", "Nb", "Nb", "Nb", "Nb", "B", "B", "B", "B", "B", "B", "B", "B", "B", "B", "Nb", "Nb", "Nb", "Nb", "Nb", "Nb", "Nb", "Nb", "Nb", "Nb", "Si", "Si", "Si", "Si", "Si", "Si", "Si", "Si", "Nb", "Si", "Si", "Si", "Si", "Si", "Si", "Si", "Si", "Si", "Si", "Si", "Si", "Si", "Si", "Si", "Si", "Si", "Si", "Si", "Si", "Si", "Si", "Si", "Si", "Si", "Si", "Si", "Si", "Si", "Si", "Si", "Si", "Si", "Si", "Si", "Si", "Si", "Si", "Si", "Si", "Si", "Si", "Si", "Si", "Si", "Si", "Si", "Si", "Si", "Si", "Si", "Si", "Si", "Si", "Si", "Si", "Si", "Si", "Si", "Si", "Si", "Si", "Si", "Si", "Si", "Si", "Si", "Si", "Si", "Nb", "Nb", "Nb", "Nb", "Nb", "Nb", "Nb", "Nb", "Nb", "Nb", "B", "B", "B", "B", "B", "B", "B", "B", "B", "B", "Nb", "Nb", "Nb", "Nb", "Nb", "Nb", "Nb", "Nb", "Nb", "Nb", "B", "B", "B", "B", "B", "B", "B", "B", "B", "B", "Nb", "Nb", "Nb", "Nb", "Nb", "Nb", "Nb", "Nb", "Nb", "Nb", "B", "B", "B", "B", "B", "B", "B", "B", "B", "B", "Nb", "Nb", "Nb", "Nb", "Nb"], "cartesian_positions_angstrom": [[0.177, 4.623, -13.814], [3.266, 3.862, -13.786], [-2.922, 5.412, -13.801], [-9.034, 6.941, -13.772], [-5.984, 6.166, -13.764], [-3.325, 2.996, -12.922], [-0.201, 2.244, -12.914], [-8.651, 9.151, -12.865], [-2.539, 7.644, -12.888], [-5.575, 8.356, -12.826], [-1.89, 1.654, -12.528], [-1.151, 6.306, -12.53], [-10.318, 8.584, -12.49], [-4.225, 7.089, -12.482], [-7.254, 7.816, -12.438], [-1.544, 3.879, -11.746], [-6.831, 10.046, -11.708], [1.594, 3.115, -11.637], [-4.606, 4.692, -11.666], [-7.666, 5.446, -11.548], [0.336, 5.734, -10.779], [-0.385, 1.223, -10.754], [-2.724, 6.526, -10.752], [-8.819, 8.149, -10.681], [-5.695, 7.304, -10.577], [-3.11, 4.058, -9.652], [-0.178, 3.498, -9.593], [-8.036, 10.508, -9.56], [-6.11, 4.968, -9.513], [-5.624, 9.668, -9.326], [1.483, 1.873, -8.796], [-1.326, 5.673, -8.707], [-1.964, 1.748, -8.706], [-4.018, 5.763, -8.108], [-5.769, 7.752, -7.745], [-1.962, 7.66, -7.463], [-9.601, 7.531, -7.61], [1.873, 3.703, -7.336], [-1.892, 3.736, -7.395], [3.883, 3.807, -6.134], [-3.922, 7.754, -6.177], [-7.654, 7.696, -6.24], [-0.018, 3.842, -6.008], [-3.88, 3.852, -6.086], [0.0, 1.923, -4.76], [-7.693, 5.77, -4.76], [-7.693, 9.616, -4.76], [0.0, 5.77, -4.76], [-3.846, 5.77, -4.76], [-5.77, 9.616, -3.4], [-1.923, 5.77, -3.4], [-5.77, 5.77, -3.4], [1.923, 1.923, -3.4], [-1.923, 1.923, -3.4], [-9.616, 7.693, -2.04], [-1.923, 7.693, -2.04], [-5.77, 7.693, -2.04], [1.923, 3.846, -2.04], [-1.923, 3.846, -2.04], [-3.846, 7.693, -0.68], [0.0, 3.846, -0.68], [-3.846, 3.846, -0.68], [-7.693, 7.693, -0.68], [3.846, 3.846, -0.68], [-7.693, 5.77, 0.68], [0.0, 5.77, 0.68], [-3.846, 5.77, 0.68], [-7.693, 9.616, 0.68], [0.0, 1.923, 0.68], [-1.923, 5.77, 2.04], [1.923, 1.923, 2.04], [-1.923, 1.923, 2.04], [-5.77, 5.77, 2.04], [-5.77, 9.616, 2.04], [-1.923, 7.693, 3.4], [1.923, 3.846, 3.4], [-1.923, 3.846, 3.4], [-5.77, 7.693, 3.4], [-9.616, 7.693, 3.4], [0.0, 3.846, 4.76], [-7.693, 7.693, 4.76], [3.846, 3.846, 4.76], [-3.846, 3.846, 4.76], [-3.846, 7.693, 4.76], [0.023, 5.726, 6.175], [-7.715, 9.66, 6.175], [0.003, 1.923, 6.247], [-3.852, 5.754, 6.034], [-7.685, 5.786, 6.036], [-5.765, 5.771, 7.398], [-1.983, 5.639, 7.41], [-5.71, 9.745, 7.412], [-1.932, 1.794, 7.687], [1.935, 2.075, 7.688], [-2.204, 7.597, 8.71], [-5.453, 7.788, 8.712], [-8.75, 7.756, 8.821], [-2.793, 3.784, 8.833], [1.88, 3.855, 9.386], [-6.91, 10.66, 9.57], [-0.784, 4.776, 9.564], [-7.157, 6.111, 9.628], [-4.362, 5.478, 9.63], [-9.967, 9.172, 10.67], [-1.53, 2.369, 10.675], [-6.931, 8.426, 10.811], [-3.818, 7.706, 10.778], [-4.554, 3.138, 10.821], [-2.643, 4.988, 11.635], [-8.894, 6.525, 11.643], [0.42, 4.19, 11.7], [3.399, 3.463, 11.706], [-5.768, 5.749, 11.776], [0.004, 1.825, 12.485], [-8.508, 8.754, 12.528], [-3.036, 2.576, 12.537], [-5.4, 7.983, 12.554], [-2.303, 7.205, 12.554], [-10.168, 8.185, 12.893], [-1.678, 1.3, 12.892], [-0.883, 5.867, 12.933], [-7.091, 7.398, 12.946], [-3.966, 6.63, 12.942], [-1.285, 3.491, 13.812], [-6.704, 9.628, 13.817], [1.769, 2.706, 13.811], [-4.355, 4.244, 13.834], [-7.467, 5.014, 13.838], [0.612, 5.38, 14.734], [-0.176, 0.765, 14.719], [-2.468, 6.142, 14.733], [-5.563, 6.918, 14.744], [-8.651, 7.683, 14.726], [0.214, 2.979, 15.638], [-8.258, 9.898, 15.639], [-2.855, 3.75, 15.639], [-5.944, 4.517, 15.639], [-5.188, 9.14, 15.641], [1.605, 1.634, 16.005], [-6.864, 8.557, 16.008], [-1.462, 2.41, 16.007], [-4.54, 3.174, 16.012], [-3.776, 7.785, 16.015], [-10.325, 6.938, 16.918], [-7.252, 6.17, 16.918], [1.993, 3.86, 16.915], [-1.082, 4.632, 16.921], [-4.166, 5.399, 16.912], [-3.032, 2.674, 17.813], [0.048, 1.904, 17.817], [-2.274, 7.291, 17.813], [-5.355, 8.06, 17.81], [-8.425, 8.828, 17.821], [0.429, 4.129, 18.723], [-8.031, 11.052, 18.734], [-2.665, 4.905, 18.712], [-5.746, 5.675, 18.716], [-8.812, 6.434, 18.734], [1.829, 2.784, 19.1], [-6.642, 9.711, 19.102], [-1.249, 3.545, 19.09], [-4.342, 4.327, 19.088], [-7.429, 5.101, 19.095], [-10.092, 8.079, 20.02], [-7.039, 7.318, 20.018], [-1.632, 1.155, 20.006], [-0.879, 5.766, 19.985], [-3.969, 6.547, 19.981]]}}, {"contact_face": "(111)", "contact_strains_percent": [5.5, 1.8], "area_angstrom2": 88.8, "formula": "B44Nb49Si108", "electron_barrier_eV": 0.32, "hole_barrier_eV": 0.8, "interface_energy_J_per_m2": 1.67, "rough_electron_barriers_at_the_semiconductors_upper_and_lower_faces_from_the_field_in_its_middle_eV": [0.21, 0.43], "depth_of_the_deepest_atom_whose_bonding_differs_from_the_bulks_angstrom": 4.1, "k_mesh": [4, 2, 1], "largest_force_eV_per_angstrom": 0.07, "relaxation_settled": true, "thickest_mixed_layer_angstrom": 1.6, "contact_atoms": 93, "contact_atoms_over_3.6_angstrom_from_the_semiconductors": 52, "structure_from_the_learned_potential": {"lattice_angstrom": [[7.693, 0.0, 0.0], [0.0, 11.539, 0.0], [1.231, 0.016, 36.839]], "species": ["B", "B", "B", "B", "Nb", "Nb", "Nb", "Nb", "Nb", "Nb", "Nb", "Nb", "B", "B", "B", "B", "B", "B", "B", "B", "Nb", "Nb", "Nb", "Nb", "Nb", "Nb", "Nb", "Nb", "B", "B", "Si", "Si", "Si", "Si", "Si", "Si", "Si", "Si", "Si", "Si", "Si", "Si", "Si", "Si", "Si", "Si", "Si", "Si", "Si", "Si", "Si", "Si", "Si", "Si", "Si", "Si", "Si", "Si", "Si", "Si", "Si", "Si", "Si", "Si", "Si", "Si", "Si", "Si", "Si", "Si", "Si", "Si", "Si", "Si", "Si", "Si", "Si", "Si", "Si", "Si", "Si", "Si", "Si", "Si", "Si", "Si", "Si", "Si", "Si", "Si", "Si", "Si", "Si", "Si", "Si", "Si", "Si", "Si", "Si", "Si", "Si", "Si", "Si", "Si", "Si", "Si", "Si", "Si", "Si", "Si", "Si", "Si", "Si", "Si", "Si", "Si", "Si", "Si", "Si", "Si", "Si", "Si", "Si", "Si", "Si", "Si", "Si", "Si", "Si", "Si", "Si", "Si", "Nb", "Si", "Si", "Si", "Si", "Si", "Si", "B", "Nb", "B", "Nb", "Nb", "Nb", "Nb", "Nb", "Nb", "Nb", "B", "B", "B", "B", "B", "B", "B", "B", "Nb", "Nb", "Nb", "Nb", "Nb", "Nb", "Nb", "Nb", "B", "B", "B", "B", "B", "B", "B", "B", "Nb", "Nb", "Nb", "Nb", "Nb", "Nb", "Nb", "Nb", "B", "B", "B", "B", "B", "B", "B", "B", "Nb", "Nb", "Nb", "Nb", "Nb", "Nb", "Nb", "Nb", "B", "B", "B", "B"], "cartesian_positions_angstrom": [[0.55, 4.283, -16.904], [4.376, 7.167, -16.887], [0.552, 10.056, -16.874], [4.401, 1.396, -16.87], [6.786, 2.245, -16.707], [6.783, 8.015, -16.702], [2.927, 5.146, -16.69], [2.95, 10.908, -16.67], [5.97, 5.173, -16.324], [2.144, 2.29, -16.269], [2.136, 8.039, -16.217], [5.99, 10.914, -16.205], [4.509, 3.121, -16.102], [0.684, 6.006, -16.08], [0.655, 0.257, -16.067], [4.496, 8.889, -16.043], [5.877, 3.326, -14.864], [2.014, 0.424, -14.796], [5.855, 8.942, -14.783], [1.971, 6.074, -14.686], [0.663, 9.937, -14.537], [0.546, 4.142, -14.515], [4.462, 6.99, -14.498], [4.468, 1.31, -14.458], [7.406, 7.004, -14.131], [3.68, 4.157, -14.115], [7.488, 1.344, -14.087], [3.596, 9.996, -14.063], [5.938, 5.028, -14.034], [2.122, 2.096, -13.963], [5.987, 10.84, -13.5], [2.061, 7.854, -13.474], [5.839, 3.273, -12.805], [1.957, 0.247, -12.752], [5.789, 8.492, -12.714], [1.894, 3.365, -12.425], [3.749, 7.717, -11.748], [4.016, 0.053, -11.678], [0.142, 7.701, -11.666], [7.573, 0.07, -11.639], [3.92, 3.846, -11.422], [7.599, 3.821, -11.373], [3.838, 9.634, -10.314], [0.057, 9.64, -10.322], [3.85, 5.849, -10.218], [7.668, 5.844, -10.183], [3.882, 1.881, -10.163], [7.662, 1.869, -10.083], [5.791, 9.599, -8.944], [1.942, 9.666, -8.898], [1.924, 5.789, -8.852], [5.751, 5.812, -8.827], [1.941, 1.898, -8.814], [5.754, 1.89, -8.757], [1.928, 7.73, -7.514], [1.929, 3.854, -7.491], [5.774, 7.731, -7.492], [5.768, 11.481, -7.481], [5.758, 3.862, -7.473], [1.934, 11.53, -7.463], [3.855, -0.016, -6.112], [3.84, 3.853, -6.115], [3.846, 7.704, -6.133], [0.0, -0.013, -6.12], [0.001, 3.851, -6.126], [0.008, 7.703, -6.133], [3.846, 1.923, -4.76], [3.846, 5.77, -4.76], [3.846, 9.616, -4.76], [0.0, 1.923, -4.76], [0.0, 5.77, -4.76], [0.0, 9.616, -4.76], [5.77, 9.616, -3.4], [5.77, 1.923, -3.4], [5.77, 5.77, -3.4], [1.923, 9.616, -3.4], [1.923, 1.923, -3.4], [1.923, 5.77, -3.4], [5.77, 11.539, -2.04], [5.77, 3.846, -2.04], [5.77, 7.693, -2.04], [1.923, 11.539, -2.04], [1.923, 3.846, -2.04], [1.923, 7.693, -2.04], [0.0, 7.693, -0.68], [0.0, 0.0, -0.68], [0.0, 3.846, -0.68], [3.846, 7.693, -0.68], [3.846, 0.0, -0.68], [3.846, 3.846, -0.68], [0.0, 9.616, 0.68], [0.0, 1.923, 0.68], [0.0, 5.77, 0.68], [3.846, 9.616, 0.68], [3.846, 1.923, 0.68], [3.846, 5.77, 0.68], [1.923, 5.77, 2.04], [1.923, 9.616, 2.04], [1.923, 1.923, 2.04], [5.77, 5.77, 2.04], [5.77, 9.616, 2.04], [5.77, 1.923, 2.04], [1.923, 7.693, 3.4], [1.923, 11.539, 3.4], [1.923, 3.846, 3.4], [5.77, 7.693, 3.4], [5.77, 11.539, 3.4], [5.77, 3.846, 3.4], [3.846, 3.846, 4.76], [3.846, 7.693, 4.76], [3.846, 0.0, 4.76], [0.0, 3.846, 4.76], [0.0, 7.693, 4.76], [0.0, 0.0, 4.76], [3.848, 5.786, 6.07], [3.821, 9.628, 6.183], [3.908, 1.909, 6.088], [7.663, 5.787, 6.132], [7.678, 9.598, 6.167], [7.729, 1.909, 6.088], [1.951, 5.82, 7.401], [1.959, 1.829, 7.404], [5.849, 1.862, 7.457], [5.702, 5.832, 7.484], [5.759, 9.627, 7.562], [1.881, 9.591, 7.587], [1.976, 3.845, 8.643], [5.678, 3.85, 8.701], [1.817, 11.542, 8.927], [5.558, 7.689, 8.959], [1.99, 7.632, 8.967], [5.887, 11.518, 9.049], [3.914, 1.921, 9.24], [7.702, 4.225, 9.753], [3.805, 10.671, 10.01], [7.59, 7.412, 10.065], [3.698, 4.464, 10.186], [7.476, 11.301, 10.823], [3.536, 8.29, 10.826], [7.404, 5.528, 11.266], [5.895, 9.173, 11.358], [3.574, 2.604, 11.389], [2.033, 6.25, 11.408], [5.854, 3.471, 11.403], [2.12, 0.618, 11.431], [5.071, 6.288, 11.802], [5.084, 0.634, 11.832], [1.175, 9.215, 11.856], [1.273, 3.474, 11.881], [7.556, 1.532, 12.022], [3.643, 10.221, 12.09], [7.51, 7.191, 12.108], [3.637, 4.299, 12.216], [5.018, 10.261, 13.365], [1.175, 7.357, 13.387], [1.152, 1.596, 13.408], [5.026, 4.488, 13.434], [3.534, 8.237, 13.532], [7.391, 11.105, 13.552], [7.389, 5.326, 13.589], [3.553, 2.435, 13.647], [6.576, 8.246, 13.992], [6.605, 2.468, 14.017], [2.747, 11.13, 14.031], [2.744, 5.374, 14.043], [1.28, 9.096, 14.198], [5.126, 6.218, 14.198], [5.149, 0.448, 14.216], [1.28, 3.331, 14.235], [6.485, 6.361, 15.568], [2.655, 9.225, 15.566], [6.501, 0.569, 15.57], [2.638, 3.475, 15.595], [5.033, 10.086, 15.756], [1.185, 1.427, 15.772], [5.037, 4.321, 15.78], [1.18, 7.208, 15.761], [0.388, 4.34, 16.216], [4.234, 7.232, 16.199], [0.393, 10.108, 16.202], [4.246, 1.44, 16.227], [6.617, 8.084, 16.396], [2.782, 10.949, 16.412], [6.628, 2.295, 16.404], [2.78, 5.195, 16.416], [0.282, 8.218, 17.75], [4.14, 11.084, 17.765], [0.287, 2.433, 17.752], [4.129, 5.335, 17.76], [6.524, 0.4, 17.967], [2.676, 3.291, 17.953], [6.511, 6.188, 17.94], [2.671, 9.06, 17.965], [1.879, 6.203, 18.395], [5.723, 9.083, 18.407], [1.881, 0.423, 18.402], [5.722, 3.307, 18.386], [0.409, 9.942, 18.597], [4.273, 1.271, 18.596], [0.43, 4.152, 18.573], [4.255, 7.062, 18.595]]}, "structure_relaxed_in_r2scan": {"lattice_angstrom": [[7.693, 0.0, 0.0], [0.0, 11.539, 0.0], [1.13, -0.048, 36.865]], "species": ["B", "B", "B", "B", "Nb", "Nb", "Nb", "Nb", "Nb", "Nb", "Nb", "Nb", "B", "B", "B", "B", "B", "B", "B", "B", "Nb", "Nb", "Nb", "Nb", "Nb", "Nb", "Nb", "Nb", "B", "B", "Si", "Si", "Si", "Si", "Si", "Si", "Si", "Si", "Si", "Si", "Si", "Si", "Si", "Si", "Si", "Si", "Si", "Si", "Si", "Si", "Si", "Si", "Si", "Si", "Si", "Si", "Si", "Si", "Si", "Si", "Si", "Si", "Si", "Si", "Si", "Si", "Si", "Si", "Si", "Si", "Si", "Si", "Si", "Si", "Si", "Si", "Si", "Si", "Si", "Si", "Si", "Si", "Si", "Si", "Si", "Si", "Si", "Si", "Si", "Si", "Si", "Si", "Si", "Si", "Si", "Si", "Si", "Si", "Si", "Si", "Si", "Si", "Si", "Si", "Si", "Si", "Si", "Si", "Si", "Si", "Si", "Si", "Si", "Si", "Si", "Si", "Si", "Si", "Si", "Si", "Si", "Si", "Si", "Si", "Si", "Si", "Si", "Si", "Si", "Si", "Si", "Si", "Nb", "Si", "Si", "Si", "Si", "Si", "Si", "B", "Nb", "B", "Nb", "Nb", "Nb", "Nb", "Nb", "Nb", "Nb", "B", "B", "B", "B", "B", "B", "B", "B", "Nb", "Nb", "Nb", "Nb", "Nb", "Nb", "Nb", "Nb", "B", "B", "B", "B", "B", "B", "B", "B", "Nb", "Nb", "Nb", "Nb", "Nb", "Nb", "Nb", "Nb", "B", "B", "B", "B", "B", "B", "B", "B", "Nb", "Nb", "Nb", "Nb", "Nb", "Nb", "Nb", "Nb", "B", "B", "B", "B"], "cartesian_positions_angstrom": [[0.56, 4.328, -16.926], [4.397, 7.206, -16.907], [0.576, 10.097, -16.909], [4.421, 1.446, -16.898], [6.804, 2.283, -16.719], [6.798, 8.054, -16.726], [2.933, 5.183, -16.723], [2.97, 10.94, -16.689], [5.987, 5.205, -16.338], [2.174, 2.328, -16.293], [2.168, 8.065, -16.234], [6.031, 10.949, -16.227], [4.539, 3.157, -16.139], [0.703, 6.027, -16.102], [0.689, 0.279, -16.087], [4.526, 8.919, -16.072], [5.866, 3.375, -14.889], [2.023, 0.467, -14.796], [5.893, 8.993, -14.802], [1.978, 6.092, -14.698], [0.633, 9.948, -14.585], [0.538, 4.157, -14.541], [4.479, 7.031, -14.52], [4.47, 1.346, -14.52], [7.429, 7.026, -14.181], [3.683, 4.164, -14.174], [7.52, 1.338, -14.103], [3.631, 10.025, -14.123], [5.946, 5.053, -14.061], [2.133, 2.122, -13.994], [5.996, 10.867, -13.467], [2.063, 7.882, -13.489], [5.833, 3.213, -12.86], [1.88, 0.068, -12.778], [5.8, 8.532, -12.752], [1.894, 3.374, -12.457], [3.782, 7.676, -11.778], [3.924, -0.018, -11.699], [0.136, 7.689, -11.681], [7.532, 0.106, -11.621], [3.929, 3.843, -11.439], [7.583, 3.838, -11.414], [3.833, 9.592, -10.316], [0.051, 9.637, -10.338], [3.844, 5.837, -10.22], [7.658, 5.842, -10.188], [3.895, 1.853, -10.217], [7.669, 1.896, -10.082], [5.788, 9.584, -8.947], [1.936, 9.64, -8.901], [1.916, 5.776, -8.856], [5.745, 5.802, -8.827], [1.963, 1.886, -8.837], [5.749, 1.895, -8.77], [1.915, 7.713, -7.513], [1.933, 3.841, -7.501], [5.772, 7.721, -7.491], [5.772, 11.476, -7.495], [5.746, 3.858, -7.474], [1.938, 11.519, -7.479], [3.857, -0.015, -6.12], [3.835, 3.852, -6.112], [3.838, 7.704, -6.136], [0.003, -0.012, -6.128], [-0.0, 3.846, -6.133], [0.003, 7.7, -6.128], [3.846, 1.923, -4.76], [3.846, 5.77, -4.76], [3.846, 9.616, -4.76], [0.0, 1.923, -4.76], [0.0, 5.77, -4.76], [0.0, 9.616, -4.76], [5.77, 9.616, -3.4], [5.77, 1.923, -3.4], [5.77, 5.77, -3.4], [1.923, 9.616, -3.4], [1.923, 1.923, -3.4], [1.923, 5.77, -3.4], [5.77, 11.539, -2.04], [5.77, 3.846, -2.04], [5.77, 7.693, -2.04], [1.923, 11.539, -2.04], [1.923, 3.846, -2.04], [1.923, 7.693, -2.04], [0.0, 7.693, -0.68], [0.0, 0.0, -0.68], [0.0, 3.846, -0.68], [3.846, 7.693, -0.68], [3.846, 0.0, -0.68], [3.846, 3.846, -0.68], [0.0, 9.616, 0.68], [0.0, 1.923, 0.68], [0.0, 5.77, 0.68], [3.846, 9.616, 0.68], [3.846, 1.923, 0.68], [3.846, 5.77, 0.68], [1.923, 5.77, 2.04], [1.923, 9.616, 2.04], [1.923, 1.923, 2.04], [5.77, 5.77, 2.04], [5.77, 9.616, 2.04], [5.77, 1.923, 2.04], [1.923, 7.693, 3.4], [1.923, 11.539, 3.4], [1.923, 3.846, 3.4], [5.77, 7.693, 3.4], [5.77, 11.539, 3.4], [5.77, 3.846, 3.4], [3.846, 3.846, 4.76], [3.846, 7.693, 4.76], [3.846, 0.0, 4.76], [0.0, 3.846, 4.76], [0.0, 7.693, 4.76], [0.0, 0.0, 4.76], [3.883, 5.786, 6.069], [3.829, 9.632, 6.181], [3.885, 1.908, 6.113], [7.646, 5.78, 6.13], [7.687, 9.607, 6.158], [7.704, 1.907, 6.091], [1.956, 5.818, 7.349], [1.918, 1.858, 7.436], [5.83, 1.86, 7.466], [5.715, 5.817, 7.535], [5.777, 9.634, 7.556], [1.89, 9.603, 7.592], [1.965, 3.897, 8.657], [5.684, 3.816, 8.736], [1.803, 11.546, 8.969], [5.65, 7.719, 8.965], [2.036, 7.596, 8.914], [5.82, 11.483, 9.116], [3.882, 1.916, 9.272], [7.708, 4.321, 9.773], [3.771, 10.655, 10.08], [7.684, 7.644, 10.074], [3.697, 4.521, 10.188], [7.489, 11.337, 10.826], [3.546, 8.3, 10.764], [7.408, 5.547, 11.312], [5.881, 9.223, 11.404], [3.556, 2.648, 11.376], [2.018, 6.303, 11.412], [5.867, 3.506, 11.433], [2.112, 0.667, 11.483], [5.068, 6.313, 11.833], [5.068, 0.65, 11.855], [1.209, 9.262, 11.884], [1.262, 3.516, 11.904], [7.57, 1.571, 12.028], [3.652, 10.235, 12.151], [7.511, 7.208, 12.093], [3.634, 4.316, 12.213], [5.014, 10.289, 13.392], [1.15, 7.388, 13.395], [1.14, 1.626, 13.43], [4.998, 4.509, 13.451], [3.503, 8.258, 13.533], [7.368, 11.14, 13.564], [7.367, 5.337, 13.611], [3.544, 2.462, 13.652], [6.566, 8.267, 14.006], [6.59, 2.485, 14.034], [2.742, 11.151, 14.054], [2.725, 5.389, 14.048], [1.265, 9.117, 14.221], [5.117, 6.225, 14.213], [5.14, 0.467, 14.243], [1.27, 3.339, 14.255], [6.436, 6.376, 15.574], [2.608, 9.231, 15.567], [6.466, 0.577, 15.586], [2.599, 3.484, 15.603], [4.992, 10.089, 15.768], [1.156, 1.432, 15.791], [4.998, 4.326, 15.79], [1.142, 7.213, 15.763], [0.36, 4.337, 16.221], [4.199, 7.234, 16.208], [0.364, 10.108, 16.215], [4.213, 1.439, 16.238], [6.586, 8.081, 16.404], [2.751, 10.954, 16.433], [6.602, 2.29, 16.421], [2.746, 5.193, 16.426], [0.224, 8.206, 17.753], [4.08, 11.077, 17.777], [0.225, 2.426, 17.764], [4.067, 5.333, 17.763], [6.464, 0.385, 17.979], [2.613, 3.283, 17.964], [6.457, 6.18, 17.949], [2.614, 9.05, 17.969], [1.819, 6.189, 18.398], [5.675, 9.065, 18.416], [1.834, 0.411, 18.413], [5.667, 3.294, 18.39], [0.364, 9.926, 18.613], [4.233, 1.248, 18.61], [0.379, 4.135, 18.587], [4.201, 7.045, 18.6]]}}, {"contact_face": "(110)", "contact_strains_percent": [4.2, -4.1], "area_angstrom2": 88.8, "formula": "B48Nb62Si93", "electron_barrier_eV": 0.41, "hole_barrier_eV": 0.71, "interface_energy_J_per_m2": 1.93, "depth_of_the_deepest_atom_whose_bonding_differs_from_the_bulks_angstrom": 5.6, "k_mesh": [6, 2, 1], "largest_force_eV_per_angstrom": 0.084, "relaxation_settled": true, "thickest_mixed_layer_angstrom": 1.9, "contact_atoms": 110, "contact_atoms_over_3.6_angstrom_from_the_semiconductors": 77, "structure_from_the_learned_potential": {"lattice_angstrom": [[3.846, 3.846, 0.0], [-11.539, 11.539, 0.0], [5.148, -4.774, 34.656]], "species": ["Nb", "Nb", "Nb", "Nb", "Nb", "Nb", "B", "B", "B", "B", "B", "B", "B", "B", "B", "B", "B", "B", "Nb", "Nb", "Nb", "Nb", "Nb", "Nb", "Nb", "Nb", "Nb", "Nb", "Nb", "Nb", "Si", "Si", "Si", "Si", "Si", "Si", "Si", "Si", "Si", "Si", "Si", "Si", "Nb", "Si", "Si", "Si", "Si", "Si", "Si", "Si", "Si", "Si", "Si", "Si", "Si", "Si", "Si", "Si", "Si", "Si", "Si", "Si", "Si", "Si", "Si", "Si", "Si", "Si", "Si", "Si", "Si", "Si", "Si", "Si", "Si", "Si", "Si", "Si", "Si", "Si", "Si", "Si", "Si", "Si", "Si", "Si", "Si", "Si", "Si", "Si", "Si", "Si", "Si", "Si", "Si", "Si", "Si", "Si", "Si", "Si", "Si", "Si", "Si", "Si", "Si", "Si", "Si", "Si", "Si", "Si", "Si", "Si", "Si", "Si", "Nb", "Si", "Si", "Si", "Si", "Si", "Si", "Si", "Si", "Si", "Si", "Nb", "Nb", "Nb", "Nb", "Nb", "Nb", "Nb", "Nb", "Nb", "Nb", "Nb", "Nb", "B", "B", "B", "B", "B", "B", "B", "B", "B", "B", "B", "B", "Nb", "Nb", "Nb", "Nb", "Nb", "Nb", "Nb", "Nb", "Nb", "Nb", "Nb", "Nb", "B", "B", "B", "B", "B", "B", "B", "B", "B", "B", "B", "B", "Nb", "Nb", "Nb", "Nb", "Nb", "Nb", "Nb", "Nb", "Nb", "Nb", "Nb", "Nb", "B", "B", "B", "B", "B", "B", "B", "B", "B", "B", "B", "B", "Nb", "Nb", "Nb", "Nb", "Nb", "Nb"], "cartesian_positions_angstrom": [[-8.489, 11.79, -13.839], [-0.155, 0.904, -13.822], [0.478, 5.386, -13.776], [-5.3, 11.123, -13.783], [-2.75, 6.023, -13.745], [-5.967, 6.644, -13.731], [-8.188, 13.986, -12.944], [0.164, 3.099, -12.889], [-8.841, 9.447, -12.902], [-3.08, 3.742, -12.861], [-2.473, 8.218, -12.82], [-5.64, 8.812, -12.812], [1.665, 1.791, -12.547], [-6.675, 12.669, -12.526], [-1.533, 2.42, -12.502], [-0.936, 6.907, -12.478], [-7.359, 8.17, -12.449], [-4.185, 7.551, -12.426], [-10.216, 11.018, -11.756], [1.998, 3.96, -11.68], [-4.524, 5.254, -11.573], [-7.074, 10.386, -11.763], [-3.883, 9.721, -11.545], [-1.274, 4.6, -11.587], [-8.279, 12.94, -10.803], [0.091, 1.984, -10.773], [0.675, 6.418, -10.791], [-5.138, 12.252, -10.673], [-2.559, 7.088, -10.715], [-5.82, 7.779, -10.566], [-8.82, 10.721, -9.663], [0.451, 4.136, -9.55], [-7.595, 15.096, -9.46], [-3.062, 4.715, -9.504], [-5.9, 10.105, -9.544], [-2.311, 9.254, -9.317], [-6.977, 12.087, -8.651], [-1.093, 5.785, -8.845], [-1.549, 1.796, -8.795], [1.889, 1.887, -8.681], [-3.899, 10.85, -8.598], [-4.231, 6.66, -8.802], [-7.726, 9.48, -7.725], [-1.821, 7.695, -7.556], [-1.833, 3.809, -7.49], [-9.86, 11.318, -7.521], [1.914, 3.807, -7.336], [-5.291, 8.715, -7.709], [-8.391, 7.66, -5.978], [-6.966, 11.604, -6.176], [-3.771, 3.873, -6.14], [-3.75, 7.691, -6.185], [-11.567, 11.522, -6.004], [-0.007, 3.858, -6.043], [-7.693, 9.616, -4.76], [-7.693, 13.462, -4.76], [-3.846, 5.77, -4.76], [-3.846, 9.616, -4.76], [0.0, 1.923, -4.76], [0.0, 5.77, -4.76], [-5.77, 5.77, -3.4], [-5.77, 9.616, -3.4], [-1.923, 1.923, -3.4], [-1.923, 5.77, -3.4], [-9.616, 9.616, -3.4], [-9.616, 13.462, -3.4], [-5.77, 7.693, -2.04], [-5.77, 11.539, -2.04], [-1.923, 3.846, -2.04], [-1.923, 7.693, -2.04], [-9.616, 11.539, -2.04], [1.923, 3.846, -2.04], [-3.846, 3.846, -0.68], [-3.846, 7.693, -0.68], [-11.539, 11.539, -0.68], [0.0, 3.846, -0.68], [-7.693, 7.693, -0.68], [-7.693, 11.539, -0.68], [-3.846, 5.77, 0.68], [-3.846, 9.616, 0.68], [0.0, 1.923, 0.68], [0.0, 5.77, 0.68], [-7.693, 9.616, 0.68], [-7.693, 13.462, 0.68], [-1.923, 1.923, 2.04], [-1.923, 5.77, 2.04], [-9.616, 9.616, 2.04], [-9.616, 13.462, 2.04], [-5.77, 5.77, 2.04], [-5.77, 9.616, 2.04], [-1.923, 3.846, 3.4], [-1.923, 7.693, 3.4], [-9.616, 11.539, 3.4], [1.923, 3.846, 3.4], [-5.77, 7.693, 3.4], [-5.77, 11.539, 3.4], [-11.539, 11.539, 4.76], [0.0, 3.846, 4.76], [-7.693, 7.693, 4.76], [-7.693, 11.539, 4.76], [-3.846, 3.846, 4.76], [-3.846, 7.693, 4.76], [0.005, 1.95, 6.13], [-0.051, 5.739, 6.221], [-7.706, 9.602, 6.04], [-7.691, 13.466, 6.032], [-3.82, 5.826, 6.213], [-3.85, 9.582, 6.144], [-5.782, 13.419, 7.387], [1.985, 1.926, 7.427], [-5.832, 9.535, 7.429], [-1.901, 1.899, 7.531], [-1.97, 9.548, 7.594], [-1.932, 5.808, 7.773], [-3.815, 3.931, 8.114], [-9.412, 11.508, 8.762], [-6.04, 11.474, 8.771], [2.571, 3.803, 8.83], [-6.461, 7.637, 8.844], [-1.844, 3.286, 9.503], [-2.035, 7.883, 9.48], [-4.463, 8.647, 9.515], [0.657, 2.656, 9.577], [-8.133, 9.237, 9.58], [-7.352, 13.601, 9.602], [-1.953, 5.586, 10.646], [-5.095, 6.284, 10.667], [1.238, 4.922, 10.766], [-7.725, 11.403, 10.777], [-10.957, 11.985, 10.806], [-4.481, 10.816, 10.802], [-0.024, 7.507, 11.484], [-6.376, 8.797, 11.579], [2.492, 2.379, 11.668], [-3.207, 8.142, 11.684], [-0.696, 3.008, 11.723], [-5.802, 13.278, 11.734], [-0.393, 5.23, 12.457], [-3.547, 5.829, 12.437], [-2.873, 10.34, 12.477], [2.802, 4.555, 12.528], [-6.124, 10.97, 12.518], [-9.357, 11.618, 12.534], [-2.109, 4.566, 12.829], [-5.238, 5.194, 12.823], [1.121, 3.904, 12.903], [-4.618, 9.683, 12.888], [-7.822, 10.303, 12.904], [-11.068, 10.942, 12.928], [-1.757, 6.738, 13.754], [1.412, 6.095, 13.789], [-4.954, 7.378, 13.771], [-8.156, 8.02, 13.794], [0.78, 1.598, 13.82], [-7.546, 12.501, 13.816], [-0.516, 4.14, 14.679], [2.69, 3.488, 14.706], [-3.698, 4.775, 14.645], [-6.252, 9.906, 14.687], [-3.04, 9.271, 14.669], [-9.473, 10.544, 14.708], [-0.845, 1.83, 15.62], [-9.172, 12.73, 15.628], [-0.194, 6.321, 15.594], [-6.587, 7.608, 15.592], [-3.382, 6.957, 15.581], [-5.954, 12.092, 15.612], [-10.888, 12.074, 15.997], [-7.672, 11.437, 15.99], [1.29, 5.024, 15.978], [-5.096, 6.311, 15.951], [-1.906, 5.67, 15.951], [-4.458, 10.801, 15.968], [-7.371, 13.625, 16.91], [-8.002, 9.142, 16.889], [0.959, 2.723, 16.91], [-1.584, 7.855, 16.864], [-2.237, 3.364, 16.888], [-4.788, 8.5, 16.867], [-0.329, 5.239, 17.77], [2.869, 4.603, 17.796], [-3.522, 5.887, 17.752], [-6.093, 11.031, 17.778], [-2.88, 10.386, 17.754], [-9.308, 11.665, 17.797], [-0.66, 2.934, 18.714], [-9.001, 13.848, 18.72], [-0.01, 7.424, 18.678], [-6.424, 8.734, 18.67], [-3.214, 8.082, 18.654], [-5.789, 13.219, 18.701], [0.818, 1.654, 19.089], [-7.509, 12.56, 19.08], [-2.375, 2.282, 19.068], [-4.925, 7.432, 19.026], [-1.72, 6.775, 19.034], [-8.139, 8.08, 19.05], [-7.207, 14.744, 20.011], [-7.832, 10.264, 19.986], [1.127, 3.832, 20.019], [-1.408, 8.965, 19.937], [-2.059, 4.462, 19.975], [-4.617, 9.626, 19.948]]}, "structure_relaxed_in_r2scan": {"lattice_angstrom": [[3.846, 3.846, 0.0], [-11.539, 11.539, 0.0], [5.141, -4.816, 34.684]], "species": ["Nb", "Nb", "Nb", "Nb", "Nb", "Nb", "B", "B", "B", "B", "B", "B", "B", "B", "B", "B", "B", "B", "Nb", "Nb", "Nb", "Nb", "Nb", "Nb", "Nb", "Nb", "Nb", "Nb", "Nb", "Nb", "Si", "Si", "Si", "Si", "Si", "Si", "Si", "Si", "Si", "Si", "Si", "Si", "Nb", "Si", "Si", "Si", "Si", "Si", "Si", "Si", "Si", "Si", "Si", "Si", "Si", "Si", "Si", "Si", "Si", "Si", "Si", "Si", "Si", "Si", "Si", "Si", "Si", "Si", "Si", "Si", "Si", "Si", "Si", "Si", "Si", "Si", "Si", "Si", "Si", "Si", "Si", "Si", "Si", "Si", "Si", "Si", "Si", "Si", "Si", "Si", "Si", "Si", "Si", "Si", "Si", "Si", "Si", "Si", "Si", "Si", "Si", "Si", "Si", "Si", "Si", "Si", "Si", "Si", "Si", "Si", "Si", "Si", "Si", "Si", "Nb", "Si", "Si", "Si", "Si", "Si", "Si", "Si", "Si", "Si", "Si", "Nb", "Nb", "Nb", "Nb", "Nb", "Nb", "Nb", "Nb", "Nb", "Nb", "Nb", "Nb", "B", "B", "B", "B", "B", "B", "B", "B", "B", "B", "B", "B", "Nb", "Nb", "Nb", "Nb", "Nb", "Nb", "Nb", "Nb", "Nb", "Nb", "Nb", "Nb", "B", "B", "B", "B", "B", "B", "B", "B", "B", "B", "B", "B", "Nb", "Nb", "Nb", "Nb", "Nb", "Nb", "Nb", "Nb", "Nb", "Nb", "Nb", "Nb", "B", "B", "B", "B", "B", "B", "B", "B", "B", "B", "B", "B", "Nb", "Nb", "Nb", "Nb", "Nb", "Nb"], "cartesian_positions_angstrom": [[-8.468, 11.796, -13.855], [-0.131, 0.907, -13.84], [0.503, 5.385, -13.805], [-5.284, 11.122, -13.8], [-2.734, 6.024, -13.773], [-5.952, 6.646, -13.747], [-8.178, 13.996, -12.961], [0.155, 3.11, -12.912], [-8.827, 9.444, -12.918], [-3.1, 3.755, -12.895], [-2.471, 8.217, -12.838], [-5.63, 8.805, -12.818], [1.699, 1.775, -12.558], [-6.641, 12.668, -12.54], [-1.498, 2.41, -12.519], [-0.922, 6.905, -12.506], [-7.334, 8.168, -12.462], [-4.165, 7.551, -12.442], [-10.184, 11.016, -11.758], [1.998, 3.96, -11.705], [-4.519, 5.254, -11.587], [-7.058, 10.393, -11.777], [-3.869, 9.735, -11.546], [-1.281, 4.604, -11.591], [-8.241, 12.954, -10.814], [0.113, 1.982, -10.774], [0.698, 6.421, -10.831], [-5.124, 12.252, -10.659], [-2.554, 7.088, -10.719], [-5.786, 7.778, -10.549], [-8.775, 10.76, -9.646], [0.46, 4.132, -9.548], [-7.476, 15.081, -9.426], [-3.067, 4.68, -9.5], [-5.974, 10.108, -9.524], [-2.312, 9.235, -9.302], [-6.903, 12.214, -8.587], [-1.067, 5.773, -8.865], [-1.527, 1.832, -8.779], [1.92, 1.889, -8.667], [-3.939, 10.807, -8.538], [-4.232, 6.597, -8.775], [-7.785, 9.49, -7.72], [-1.844, 7.656, -7.561], [-1.867, 3.823, -7.449], [-9.812, 11.318, -7.465], [1.927, 3.818, -7.339], [-5.318, 8.727, -7.742], [-8.416, 7.662, -5.954], [-6.985, 11.581, -6.131], [-3.807, 3.866, -6.128], [-3.785, 7.676, -6.218], [-11.562, 11.53, -6.002], [-0.01, 3.859, -6.049], [-7.693, 9.616, -4.76], [-7.693, 13.462, -4.76], [-3.846, 5.77, -4.76], [-3.846, 9.616, -4.76], [0.0, 1.923, -4.76], [0.0, 5.77, -4.76], [-5.77, 5.77, -3.4], [-5.77, 9.616, -3.4], [-1.923, 1.923, -3.4], [-1.923, 5.77, -3.4], [-9.616, 9.616, -3.4], [-9.616, 13.462, -3.4], [-5.77, 7.693, -2.04], [-5.77, 11.539, -2.04], [-1.923, 3.846, -2.04], [-1.923, 7.693, -2.04], [-9.616, 11.539, -2.04], [1.923, 3.846, -2.04], [-3.846, 3.846, -0.68], [-3.846, 7.693, -0.68], [-11.539, 11.539, -0.68], [0.0, 3.846, -0.68], [-7.693, 7.693, -0.68], [-7.693, 11.539, -0.68], [-3.846, 5.77, 0.68], [-3.846, 9.616, 0.68], [0.0, 1.923, 0.68], [0.0, 5.77, 0.68], [-7.693, 9.616, 0.68], [-7.693, 13.462, 0.68], [-1.923, 1.923, 2.04], [-1.923, 5.77, 2.04], [-9.616, 9.616, 2.04], [-9.616, 13.462, 2.04], [-5.77, 5.77, 2.04], [-5.77, 9.616, 2.04], [-1.923, 3.846, 3.4], [-1.923, 7.693, 3.4], [-9.616, 11.539, 3.4], [1.923, 3.846, 3.4], [-5.77, 7.693, 3.4], [-5.77, 11.539, 3.4], [-11.539, 11.539, 4.76], [0.0, 3.846, 4.76], [-7.693, 7.693, 4.76], [-7.693, 11.539, 4.76], [-3.846, 3.846, 4.76], [-3.846, 7.693, 4.76], [0.006, 1.954, 6.124], [-0.061, 5.764, 6.243], [-7.738, 9.603, 6.031], [-7.675, 13.464, 6.03], [-3.863, 5.823, 6.181], [-3.846, 9.587, 6.136], [-5.789, 13.414, 7.417], [2.002, 1.956, 7.394], [-5.853, 9.507, 7.356], [-1.904, 1.951, 7.533], [-1.98, 9.608, 7.604], [-1.913, 5.898, 7.795], [-3.776, 4.115, 8.202], [-9.42, 11.565, 8.759], [-6.036, 11.389, 8.765], [2.578, 3.83, 8.815], [-6.453, 7.698, 8.848], [-1.796, 3.283, 9.502], [-2.062, 7.835, 9.438], [-4.415, 8.69, 9.501], [0.643, 2.655, 9.583], [-8.18, 9.244, 9.583], [-7.301, 13.609, 9.61], [-1.991, 5.566, 10.687], [-5.112, 6.25, 10.662], [1.265, 4.922, 10.823], [-7.729, 11.405, 10.794], [-10.964, 11.982, 10.832], [-4.483, 10.811, 10.841], [-0.034, 7.483, 11.488], [-6.364, 8.785, 11.588], [2.498, 2.36, 11.688], [-3.213, 8.114, 11.7], [-0.697, 2.991, 11.765], [-5.786, 13.268, 11.744], [-0.414, 5.217, 12.498], [-3.57, 5.813, 12.474], [-2.881, 10.317, 12.512], [2.803, 4.545, 12.58], [-6.139, 10.972, 12.549], [-9.368, 11.618, 12.564], [-2.105, 4.548, 12.868], [-5.244, 5.174, 12.85], [1.136, 3.886, 12.942], [-4.596, 9.665, 12.927], [-7.797, 10.286, 12.932], [-11.058, 10.927, 12.965], [-1.772, 6.721, 13.796], [1.409, 6.079, 13.832], [-4.962, 7.36, 13.806], [-8.161, 8.007, 13.841], [0.777, 1.583, 13.86], [-7.552, 12.486, 13.856], [-0.511, 4.119, 14.708], [2.7, 3.472, 14.74], [-3.697, 4.754, 14.68], [-6.246, 9.884, 14.709], [-3.037, 9.247, 14.697], [-9.465, 10.529, 14.735], [-0.858, 1.817, 15.645], [-9.187, 12.718, 15.653], [-0.21, 6.307, 15.62], [-6.599, 7.594, 15.616], [-3.394, 6.943, 15.606], [-5.967, 12.078, 15.634], [-10.866, 12.038, 16.024], [-7.65, 11.403, 16.015], [1.31, 4.989, 16.006], [-5.078, 6.277, 15.979], [-1.894, 5.637, 15.98], [-4.44, 10.768, 15.997], [-7.375, 13.598, 16.93], [-8.005, 9.119, 16.912], [0.952, 2.697, 16.931], [-1.591, 7.83, 16.896], [-2.242, 3.337, 16.917], [-4.792, 8.474, 16.896], [-0.318, 5.21, 17.786], [2.877, 4.572, 17.814], [-3.509, 5.86, 17.773], [-6.083, 11.001, 17.794], [-2.867, 10.358, 17.773], [-9.299, 11.635, 17.813], [-0.668, 2.909, 18.734], [-9.016, 13.825, 18.731], [-0.02, 7.403, 18.699], [-6.437, 8.717, 18.689], [-3.227, 8.067, 18.671], [-5.803, 13.197, 18.715], [0.832, 1.616, 19.105], [-7.49, 12.521, 19.095], [-2.353, 2.239, 19.092], [-4.901, 7.388, 19.048], [-1.694, 6.731, 19.06], [-8.118, 8.04, 19.068], [-7.212, 14.711, 20.022], [-7.835, 10.233, 20.003], [1.126, 3.795, 20.034], [-1.408, 8.931, 19.957], [-2.059, 4.425, 19.99], [-4.616, 9.586, 19.959]]}}], "notes_on_the_results": {"notes": ["in 3 of its 4 cells the two crystals have mixed, so the interface isn't abrupt: the barrier there is that of the mixed layer found, and not of the contact's own crystal and face, and the interface energy includes the heat of that reaction, as far as this thin cell and short search let it go", "the search could add or remove atoms at the chemical potentials given, as if from a reservoir, and the interface energy includes what that gained; had the two crystals been their only source, with pure elements left over, the same cells would give 2.62 J/m², or less if those elements reacted in turn"]}, "run_times": ["structure search with the learned potential PET-MAD, 7 runs (168 to 239 atoms): 613 to 950 s each on 16 vCPUs (AMD EPYC, Intel Xeon).", "r²SCAN relaxation in our DFT code, 4 runs (168 to 208 atoms): 273 to 785 s each on 16 vCPUs (AMD EPYC, Intel Xeon).", "r²SCAN single point in our DFT code (208 atoms): 437 s on 16 vCPUs (AMD EPYC).", "r²SCAN single point in our DFT code, 3 runs (168 to 203 atoms): 146 to 175 s each on 16 vCPUs (AMD EPYC, Intel Xeon)."]}